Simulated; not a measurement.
{"formula": "C11H12N4O", "space_group": "P-1", "property": "effective masses", "method": {"name": "r²SCAN+rVV10 without spin–orbit coupling or phonons, as the bare bands' conductivity masses, averaged over each edge's carriers at 300 K", "program": "The DFT code and BoltzTraP2 26.3.1"}, "notes": ["A carrier's mass is the harmonic mean over directions.", "The distance to the next band is the least at one k-point, among the states within 0.1 eV of the edge.", "A density-of-states mass gives the effective density of states at 300 K, and can lie under the conductivity mass where a band isn't parabolic.", "Values are capped at 50 mₑ. A heavier mass is only rough, and the interpolation's noise can make it far too light.", "Coordinates of k are in the reciprocal axes of the conventional cell.", "The remaining notes are on the crystal's structure and ground state.", "In a crystal of molecules, the gap in r²SCAN+rVV10 was typically 35 to 45% narrower than by G₀W₀ in our tests."], "caution": "Some of these results are doubtful; see the notes after them.", "values": {"electron_mass_mₑ": 19, "electron_masses_by_direction_mₑ": {"at 4° from a": 8.9, "at 21° from the normal to the ab plane": 34, "at 21° from [01−1]": "over 50"}, "electron_density_of_states_mass_mₑ": 13, "effective_density_of_conduction_states_at_300_K_per_cm3": 1.1e+21, "conduction_bottom_at": "zone-boundary point k = (0, 0.5, 0)", "distance_to_the_next_conduction_band_eV": 0.11, "hole_mass_mₑ": 5.1, "hole_masses_by_direction_mₑ": {"along a": 1.8, "at 5° from b": "over 50", "at 4° from the normal to the ab plane": "over 50"}, "hole_density_of_states_mass_mₑ": 8.5, "effective_density_of_valence_states_at_300_K_per_cm3": 6.2e+20, "valence_top_at": "zone-boundary point k = (0.5, 0, 0)", "distance_to_the_next_valence_band_eV": 0.34}, "structure": {"cell": {"a": 7.414, "b": 8.287, "c": 8.352, "alpha": 99.48, "beta": 99.94, "gamma": 89.25}, "sites": [["C", "2i", -0.007, 0.2504, 0.0621], ["C", "2i", 0.088, 0.3369, 0.3666], ["C", "2i", 0.127, 0.2186, 0.9435], ["C", "2i", 0.1681, 0.2598, 0.4943], ["C", "2i", 0.1982, 0.099, 0.4183], ["C", "2i", 0.2754, 0.9624, 0.4958], ["C", "2i", 0.285, 0.3403, 0.9802], ["C", "2i", 0.2923, 0.8077, 0.4035], ["C", "2i", 0.3575, 0.6803, 0.4843], ["C", "2i", 0.3897, 0.8674, 0.7363], ["C", "2i", 0.4043, 0.709, 0.6553], ["H", "2i", 0.0554, 0.6244, 0.9287], ["H", "2i", 0.0423, 0.4604, 0.3627], ["H", "2i", 0.0541, 0.221, 0.8182], ["H", "2i", 0.1247, 0.8328, 0.9824], ["H", "2i", 0.1794, 0.0948, 0.9401], ["H", "2i", 0.204, 0.3122, 0.6225], ["H", "2i", 0.2541, 0.7894, 0.2707], ["H", "2i", 0.3695, 0.5597, 0.414], ["H", "2i", 0.4045, 0.1947, 0.8085], ["H", "2i", 0.4309, 0.8963, 0.8695], ["H", "2i", 0.4551, 0.6132, 0.7245], ["H", "2i", 0.4714, 0.6221, 0.0938], ["O", "2i", 0.2843, 0.47, 0.0789], ["N", "2i", 0.0744, 0.2258, 0.2271], ["N", "2i", 0.1404, 0.0801, 0.2549], ["N", "2i", 0.3276, 0.9918, 0.6603], ["N", "2i", 0.4221, 0.2974, 0.8974]], "relaxed_in": "r²SCAN+rVV10", "starting_structure": "a measured one from the Crystallography Open Database"}, "ground_state": {"method": "r²SCAN+rVV10", "program": "dft", "energy_above_hull_meV_per_atom": 188, "magnetic_order": "none"}, "notes_on_the_results": {"notes": ["Electrons, whose edge lies at the zone-boundary point k = (0, 0.5, 0): 8.87 mₑ at 4° from a, 33.6 at 21° from the normal to the ab plane and 69 at 21° from [01−1], with a harmonic mean of 19.1. Their density-of-states mass, with all bands and valleys, is 12.6 mₑ. At the edge's own wavevector, the next band lies 0.20 eV higher. Among the states within 0.1 eV of the edge, that vertical distance falls to about 0.11 eV.", "Holes, whose edge lies at the zone-boundary point k = (0.5, 0, 0): 1.77 mₑ along a, 65 at 5° from b and 400 at 4° from the normal to the ab plane, with a harmonic mean of 5.14. Their density-of-states mass, with all bands and valleys, is 8.47 mₑ. At the edge's own wavevector, the next band lies 0.55 eV lower. Among the states within 0.1 eV of the edge, that vertical distance falls to about 0.34 eV.", "HSE06 puts the conduction bottom near k = (0.01, 0.22, 0.1), so the electrons' masses may differ from these.", "The remaining notes are on the crystal's structure and ground state.", "Its volume ends 7% smaller than in the measured structure from which it began. The calculation leaves out thermal and zero-point expansion."], "on_the_method": {"known_error": "We have no test on crystals of molecules or on bands as narrow as its electrons' and holes', whose masses depend strongly on the functional, and whose real carriers often hop as small polarons."}}, "run_times": {"this_property": ["r²SCAN+rVV10 single point with band energies, 5 runs (56 atoms, 3×3×3 k-mesh): from 4 s (bands at 1 k-point) to 70 s (bands at 301 k-points) on 16 vCPUs, summing to 2.9 min.", "BoltzTraP2, band interpolation and Boltzmann transport (56 atoms, 6 bands, 322 irreducible k-points): 3 s on 4 vCPUs (AMD EPYC).", "Together these used 46 vCPU-minutes."]}}